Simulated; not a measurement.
{"material": "rock-salt MgO with 1 Be for Mg in 16 formula units, as a (001) film at +1% biaxial strain", "wanted": "its permittivity, soft modes and gap, as a capacitor's dielectric", "series": ["rock-salt MgO with 1 Be for Mg in 16 formula units, as a (001) film under biaxial strain: the strain changes", "rock-salt MgO with 1 Be for Mg in 16 formula units, as a (hkl) film at +1% biaxial strain: the film's plane changes", "rock-salt MgO with n times 1 Be for Mg, with its cations in a quasi-random order, as a (001) film at +1% biaxial strain: the share changes"], "method": "Plane-wave PAW DFT in VASP 6.6.1 (a patched build, r10), at 0 K and without spin, in a neutral periodic cell, Mg₁₅BeO₁₆. It has a cutoff of 600 eV, mostly the GW potentials, a correction for Pulay stress, and 16 k-points, moved a quarter of a step off Γ. The learned potential PET-MAD searched for distortions from 33 shaken starts, and PBEsol relaxed its lowest minimum. Each functional relaxed the atoms and the lattice itself, and went on downhill wherever a vibration at Γ was unstable, alone or with a strain, whose stiffness was taken from the learned potential. So only distortions with this cell's period were tried. The film is a bulk cell with no surfaces, which can stretch and shear out of its plane. Its strain is counted from the stress-free cell's lattice in the same functional, with the shear that its dopants' order gives it, and is positive in tension. Force constants are by central differences: along all 93 directions in PBEsol, and along the soft and polar ones (21 in r²SCAN+rVV10 and 13 in the LDA) in the others, with PBEsol's between the rest. Optical permittivities and Born charges are by perturbation theory, which VASP doesn't have for meta-GGAs. So each permittivity that is labelled r²SCAN+rVV10 has that functional's structure and forces, but PBEsol's optical part and Born charges on that structure. For fields of 1 MV/cm, the atoms are relaxed at fixed strain under the field's forces on their zero-field Born charges, with the symmetry that the field leaves. Gaps are on a finer mesh through Γ. A hybrid's is for the r²SCAN+rVV10 structure, as PBEsol's gap there plus the hybrid's change from it on a coarse mesh. The dielectric-dependent hybrid is PBE0 with its share of exact exchange set to 1 over PBEsol's mean optical permittivity there.", "definitions": "Permittivities are relative and at fixed strain, for one domain with classical ions at 0 K, and have no part from moving walls, hopping defects or carriers. a, b and c are the conventional axes of the ideal rock-salt structure, as this cell deforms them. Where it shears them, values along a, b and c are along the three perpendicular directions that lie nearest to them. A mean is a third of the trace. A numerical range is for every force constant being 0.1 eV/Å² stiffer or softer, and a permittivity is given as over a value where a direction that carries a dipole is too flat to resolve. The permittivity between two fields is the change in electric displacement over the change in field, each applied to the relaxed cell. An axis's soft mode is the lowest transverse vibration that gives at least a tenth of the ions' permittivity along it, or else the one that gives most. Where several give about a tenth, a slight change in the forces can change which that is. Even with no strain, a film's plane can split equal vibrations, and so their share. A negative frequency is an imaginary one. A polar distortion is one that allows a polarisation which the ions on their ideal sites wouldn't, and may be only a dopant's off-centring. Shifts are from the nearest ideal sites, less the anions' mean shift. Their polarisation has no part from the electrons, and includes that of the atoms that move around a dopant or vacancy, which isn't ferroelectricity. Space groups hold within 0.012 Å, and coordinations are Hoppe's effective ones. A cell's framework is the bonds of the cations on Mg's sites, up to 1.3 times each one's mean length. The cell counts as its phase while it keeps most of the ideal framework's bonds, gains few others, and keeps roughly its shape, so it may be tilted, distorted, or rebuilt around a dopant.", "known_errors": ["Against measurements, where the first method is judged by marks that were set beforehand. In these checks alone, a cell with any polar distortion counts as having a 1/ε of 0, since none of the measured crystals is ferroelectric.", "1/ε of rock-salt oxides at room temperature, in r²SCAN+rVV10, PBEsol and the LDA: 4 values are off by a mean 20%, 32% and 29%, or with signs −18%, −32% and −27% (mark 20%). That passes.", "1/ε between undoped oxides or their axes, in r²SCAN+rVV10, PBEsol and the LDA: 20 changes are off by 23%, 24% and 26% of their mean size (mark 50%); the sign is right in 20, 20 and 20 of 20 (mark 80%). That passes. Scored again afterwards, with each polar cell's own permittivity: 20 changes are off by 24%, 26% and 26% of their mean size; the sign is right in 20, 19 and 20 of 20.", "1/ε with doping or alloying, in rutile, perovskites and MgO, where Al in rutile has only a sign, in r²SCAN+rVV10, PBEsol and the LDA: 7 changes are off by 132%, 122% and 136% of their mean size (mark 50%); the sign is right in 8, 5 and 7 of 10 (mark 80%). That misses. Scored again afterwards, with each polar cell's own permittivity: 7 changes are off by 62%, 72% and 63% of their mean size; the sign is right in 8, 6 and 7 of 10.", "Anatase's soft mode under strain, with no measurement on strained rutile, in r²SCAN+rVV10, PBEsol and the LDA: 3 changes are off by 113%, 121% and 62% of their mean size (mark 50%); the sign is right in 3, 3 and 3 of 3 (mark 100%). That misses.", "The permittivity in a field has no check against measurements for such oxides.", "Undoped oxides' soft modes at room temperature, in r²SCAN+rVV10, PBEsol and the LDA: 11 values are off by a mean 17%, 27% and 15%, or with signs −14%, −27% and −9% (mark 15%). That misses.", "Lattice constants from rutile to RuO₂, IrO₂ and SnO₂, in r²SCAN+rVV10, PBEsol and the LDA: 6 changes are off by 10%, 17% and 16% of their mean size (mark 20%); the sign is right in 6, 6 and 6 of 6 (mark 100%). That passes.", "Undoped oxides' lattice constants at room temperature, in r²SCAN+rVV10, PBEsol and the LDA: 12 values are off by a mean 0.2%, 0.3% and 1.2%, or with signs −0.2%, −0.3% and −1.2% (mark 0.5%). That passes.", "Undoped oxides' optical permittivity, which for the first method is PBEsol's on its structure, in r²SCAN+rVV10, PBEsol and the LDA: 7 values are off by a mean 15%, 16% and 15%, or with signs 15%, 16% and 15% (mark 10%). That misses.", "Undoped oxides' gaps, mostly optical ones, in HSE06, the dielectric-dependent hybrid, r²SCAN+rVV10, PBEsol and the LDA: 18 values are off by a mean 8%, 6%, 29%, 42% and 40%, or with signs −2.6%, 3.0%, −29%, −42% and −40% (mark 10%); 11 changes are off by 38%, 20%, 38%, 48% and 43% of their mean size (mark 50%); the sign is right in 10, 11, 10, 9 and 10 of 11 (mark 80%). That passes.", "Measured films of about Mg₁₃Be₃O₁₆ have a permittivity of 18 (Lee and others), nearly twice MgO's, which this method misses: r²SCAN+rVV10 gives about 9.6, against MgO's 9.5.", "A finer k-mesh moved a soft mode's force constant by up to 0.1 eV/Å² in rutile, anatase and SrTiO₃, which is about 3% of a permittivity of 100, and 30% of one of 1,000. Equivalent axes can differ by as much. Four cases were repeated whole on finer meshes, which moved their gaps by under 1%.", "In the first 63 repeats in Quantum ESPRESSO, with other potentials, PBEsol's 1/ε differed by a median 3%. Soft crystals differed more: KTaO₃'s permittivity was about 330 here and 2,500 there, and BaO's 109 and 75.", "A doped cell is one arrangement, and not an average over them. So the arrangement, and the cell's shape, can decide the sign of a change, and of a trend with the share.", "The learned potential slightly favours polar forms. Of the first 135 cells that were searched again from another seed, two ended lower, by 1 and 4 meV per formula unit. "], "static_permittivity_normal_to_the_film": {"r²SCAN+rVV10": 9.11, "PBEsol": 9.7, "LDA": 9.29}, "static_permittivity_along_a_b_c": {"r²SCAN+rVV10": [10.6, 10.6, 9.11], "PBEsol": [11.4, 11.4, 9.7], "LDA": [10.7, 10.7, 9.29]}, "mean_static_permittivity": {"r²SCAN+rVV10": 10.1, "PBEsol": 10.8, "LDA": 10.2}, "principal_static_permittivities": {"r²SCAN+rVV10": [9.07, 10.5, 10.8], "PBEsol": [9.65, 11.2, 11.6], "LDA": [9.22, 10.5, 11.0]}, "optical_permittivity_along_a_b_c": {"PBEsol on the r²SCAN+rVV10 structure": [3.2, 3.2, 3.17], "PBEsol": [3.22, 3.22, 3.19], "LDA": [3.16, 3.16, 3.13]}, "normal to the film": {"static_permittivity's_numerical_range": {"r²SCAN+rVV10": [9.05, 9.16], "PBEsol": [9.63, 9.77], "LDA": [9.23, 9.36]}, "permittivity_between_fields_of_±1_MV_per_cm": {"r²SCAN+rVV10": 9.13, "PBEsol": 9.71, "LDA": 9.3}, "polarisation_gained_in_each_field_uC_per_cm2": {"r²SCAN+rVV10": [0.72, 0.72], "PBEsol": [0.77, 0.78], "LDA": [0.73, 0.74]}, "energy_stored_in_each_field_J_per_cm3": {"r²SCAN+rVV10": [0.36, 0.36], "PBEsol": [0.38, 0.39], "LDA": [0.36, 0.37]}}, "soft_mode_along_a_b_c_per_cm": {"r²SCAN+rVV10": [377, 377, 411], "PBEsol": [357, 357, 392], "LDA": [400, 400, 385]}, "its_share_of_the_ions'_permittivity": {"r²SCAN+rVV10": [0.11, 0.11, 0.19], "PBEsol": [0.14, 0.14, 0.12], "LDA": [0.23, 0.23, 0.1]}, "the_cell's_lowest_and_highest_optical_vibration_per_cm": {"PBEsol": [186, 694]}, "gap_eV": {"r²SCAN+rVV10": 5.45, "PBEsol": 4.4, "LDA": 4.79, "HSE06": 6.37, "dielectric-dependent hybrid": 7.76}, "dielectric-dependent_hybrid's_share_of_exact_exchange": 0.313, "space_group": {"r²SCAN+rVV10": "Cm, with a polar distortion", "PBEsol": "Cm, with a polar distortion", "LDA": "Cm, with a polar distortion"}, "a_b_c_A": {"r²SCAN+rVV10": [4.216, 4.216, 4.15], "PBEsol": [4.239, 4.239, 4.17], "LDA": [4.188, 4.188, 4.122]}, "angles_deg": {"r²SCAN+rVV10": [90.2, 89.8, 90.2], "PBEsol": [90.2, 89.8, 90.2], "LDA": [90.2, 89.8, 90.2]}, "volume_per_formula_unit_A3": {"r²SCAN+rVV10": 18.44, "PBEsol": 18.73, "LDA": 18.07}, "mean_polar_shift_of_Mg_along_a_b_c_A": {"r²SCAN+rVV10": [0.019, -0.019, 0.016], "PBEsol": [0.02, -0.02, 0.016], "LDA": [0.018, -0.018, 0.015]}, "polarisation_of_the_ions'_shifts_by_formal_charges_uC_per_cm2": {"r²SCAN+rVV10": 11.9, "PBEsol": 11.6, "LDA": 11.2}, "as_a_film": {"normal_along_a_b_c": [0.0, 0.0, 1.0], "mean_stress_in_the_plane_GPa": {"r²SCAN+rVV10": 3.0, "PBEsol": 2.7, "LDA": 3.1}, "energy_over_the_stress-free_cell_meV_per_formula_unit": {"r²SCAN+rVV10": 3.5, "PBEsol": 3.2, "LDA": 3.5}}, "what_explains_them_in_r²SCAN+rVV10": {"by_element": {"Mg": {"mean_bond_A": 2.095, "shortest_bond_A": 2.025, "coordination": 5.9, "largest_shift_A": 0.09, "mean_PBEsol_born_charge_along_a_b_c_e": [1.97, 1.97, 1.96]}, "Be": {"mean_bond_A": 1.664, "shortest_bond_A": 1.663, "coordination": 3.0, "largest_shift_A": 0.62, "mean_PBEsol_born_charge_along_a_b_c_e": [2.0, 2.0, 2.05]}, "O": {"largest_shift_A": 0.15, "mean_PBEsol_born_charge_along_a_b_c_e": [-1.97, -1.97, -1.96]}}, "framework's_bonds": {"ideal": 96, "lost": 3, "new": 0}, "valence_edge": {"over_the_mean_potential_at_the_oxygen_cores_eV": 121.45, "elements'_shares": {"O": 0.98}}, "conduction_edge": {"over_the_mean_potential_at_the_oxygen_cores_eV": 126.9, "elements'_shares": {"O": 0.5, "Mg": 0.43, "Be": 0.07}}}, "changes": {"from": "rock-salt MgO with 1 Be for Mg in 16 formula units, as a (001) film at 0% biaxial strain", "1000 over the static permittivity normal to the film": {"r²SCAN+rVV10": 7.8, "PBEsol": 7.7, "LDA": 7.2, "methods_agree_on_the_sign": "yes"}, "1000 over the mean static permittivity": {"r²SCAN+rVV10": -3.3, "PBEsol": -3.1, "LDA": -2.7, "methods_agree_on_the_sign": "yes"}, "the permittivity between fields of ±1 MV/cm normal to the film": {"r²SCAN+rVV10": -0.67, "PBEsol": -0.79, "LDA": -0.65, "methods_agree_on_the_sign": "yes"}, "the gap, in eV": {"r²SCAN+rVV10": -0.14, "PBEsol": -0.13, "LDA": -0.14, "HSE06": -0.15, "dielectric-dependent hybrid": -0.17, "methods_agree_on_the_sign": "yes"}}, "r²SCAN+rVV10_structure": {"cell_A": [[4.217, 4.2, 4.15], [4.2, 4.217, -4.15], [-4.233, 4.233, -4.166]], "fractional_positions": {"Mg": "0.2495 0.9944 0.7469; 0.0053 0.2507 0.2451; 0.0064 0.9983 0.0090; 0.9988 0.7448 0.7572; 0.9940 0.5060 0.4904; 0.5056 0.2505 0.7469; 0.2493 0.4947 0.2451; 0.2502 0.7492 0.5016; 0.4941 0.0059 0.4894; 0.7452 0.0060 0.2523; 0.7508 0.2498 0.5016; 0.7552 0.5012 0.7572; 0.4940 0.7548 0.2523; 0.5017 0.4936 0.0090; 0.7480 0.7520 0.0000", "Be": "0.2474 0.2526 0.9182", "O": "0.0023 0.9958 0.5073; 0.0213 0.2506 0.7645; 0.9928 0.5072 0.0002; 0.4781 0.0219 0.9931; 0.2498 0.9897 0.2609; 0.5042 0.4977 0.5073; 0.9964 0.7513 0.2526; 0.2494 0.4787 0.7645; 0.2499 0.2501 0.5002; 0.5103 0.2502 0.2609; 0.7523 0.0012 0.7552; 0.4988 0.7477 0.7552; 0.2501 0.7493 0.0015; 0.7487 0.5036 0.2526; 0.7507 0.2499 0.0015; 0.7493 0.7507 0.5004"}}, "run_times": ["a search with the learned potential PET-MAD, 2 runs (32 atoms): 52 to 89 s each on 16 vCPUs (AMD EPYC, Intel Xeon).", "PBEsol relaxation in VASP, 4 runs (32 atoms): 82 to 150 s each on 32 vCPUs (AMD EPYC).", "PBEsol forces on displaced atoms in VASP, 11 runs (32 atoms): 268 to 604 s each on 32 vCPUs (AMD EPYC, Intel Xeon).", "r²SCAN+rVV10 relaxation in VASP, 2 runs (32 atoms): 354 to 391 s each on 32 vCPUs (AMD EPYC, Intel Xeon).", "PBEsol permittivity and Born charges by perturbation theory in VASP, 3 runs (32 atoms): 260 to 342 s each on 32 vCPUs (AMD EPYC, Intel Xeon).", "r²SCAN+rVV10 forces on displaced atoms in VASP, 18 runs (32 atoms): 215 to 506 s each on 32 vCPUs (AMD EPYC, Intel Xeon).", "r²SCAN+rVV10 relaxation under constant forces in VASP, 2 runs (32 atoms): 498 to 568 s each on 32 vCPUs (AMD EPYC, Intel Xeon).", "r²SCAN+rVV10 levels on a fine mesh in VASP (32 atoms): 180 s on 32 vCPUs (AMD EPYC).", "PBEsol relaxation under constant forces in VASP, 2 runs (32 atoms): 66 to 117 s each on 32 vCPUs (AMD EPYC, Intel Xeon).", "PBEsol levels on a fine mesh in VASP, 3 runs (32 atoms): 110 to 129 s each on 32 vCPUs (AMD EPYC).", "LDA relaxation in VASP, 2 runs (32 atoms): 73 to 99 s each on 32 vCPUs (AMD EPYC, Intel Xeon).", "LDA forces on displaced atoms in VASP, 7 runs (32 atoms): 56 to 315 s each on 32 vCPUs (AMD EPYC, Intel Xeon).", "LDA permittivity and Born charges by perturbation theory in VASP (32 atoms): 276 s on 32 vCPUs (AMD EPYC).", "LDA relaxation under constant forces in VASP, 2 runs (32 atoms): 69 to 123 s each on 32 vCPUs (AMD EPYC, Intel Xeon).", "LDA levels on a fine mesh in VASP (32 atoms): 91 s on 32 vCPUs (AMD EPYC).", "HSE06 single point in VASP, 2 runs (32 atoms): 603 to 1,023 s each on 32 vCPUs (AMD EPYC).", "dielectric-dependent hybrid single point in VASP (32 atoms): 539 s on 32 vCPUs (Intel Xeon)."]}